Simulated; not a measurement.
{"formula": "AuSbSe2", "space_group": "R-3m", "property": "refractive index and optical absorption", "method": {"name": "r²SCAN+rVV10 by independent particles, moved to HSE06's gap, without excitons, local fields, phonons or spin–orbit coupling", "program": "dft", "known_error": "In our tests on 54 crystals with direct gaps over 1.2 eV, it missed the refractive index measured below the gap by 3% on average, while Abbe numbers were about a quarter too high, and absorption near the edge was often only half the measured."}, "notes": ["If p, d or f levels of Au and Sb form a band edge, spin–orbit coupling mixes them, which can shrink the spread between polarisations.", "Coordinates of k are in the reciprocal axes of the conventional cell.", "The remaining notes are on the crystal's structure and ground state.", "Without spin–orbit coupling, a narrow gap in r²SCAN+rVV10 of a compound of Sb, Te, Hg or Tl can be too wide as well as too narrow."], "caution": "The crystal's structure or ground state is in some doubt; see the notes after the results.", "values": {"refractive_index_at_long_wavelengths": 3.48, "electronic_permittivity": 12.1, "refractive_index_at_589_nm": 4.91, "refractive_index_at_589_nm_by_polarisation": {"across c": 4.81, "along c": 5.13}, "birefringence_at_long_wavelengths": 0.316, "birefringence_at_589_nm": 0.311, "abbe_number": null, "onset_of_direct_absorption_at_1_per_μm_eV": 1.84, "onset_above_band_gap_eV": 0.97, "onset_of_direct_absorption_at_10_per_μm_eV": 2.05, "direct_absorption_at_589_nm_per_μm": 13, "efficiency_of_an_ideal_solar_cell_0.5_μm_thick_by_direct_absorption_percent": 9.4}, "structure": {"cell": {"a": 4.175, "c": 23.593}, "sites": [["Au", "3a", 0, 0, 0], ["Sb", "3b", 0, 0, 0.5], ["Se", "6c", 0, 0, 0.1011]], "relaxed_in": "r²SCAN+rVV10", "starting_structure": "a calculated one from the Alexandria database"}, "ground_state": {"method": "r²SCAN+rVV10", "program": "dft", "energy_above_hull_meV_per_atom": 182, "magnetic_order": "none"}, "notes_on_the_results": {"notes": ["Every transition is moved up by 0.37 eV, which makes the least direct gap 1.84 eV, as in HSE06. The band gap in HSE06 is 0.87 eV, and without phonons nothing is absorbed between the two.", "The transition across r²SCAN+rVV10's least direct gap, at a point near k = (0.27, 0, 0.56), is allowed: its Kane energy 2|p|²/m is 1.00 eV, as a mean over polarisations (1.4 across c and 0.19 along c).", "Some polarisation reaches 1 per μm at 1.84 eV, and at 1.93 eV all of them do, a spread of 0.08 eV. By axis, it is first reached at 1.84 eV across c and 1.93 eV along c.", "Up to 9 eV, the mean ε₂, smoothed by 0.1 eV, has peaks of 17 at 2.5 eV and 24 at 3.3 eV.", "Light of 589 nm lies above the direct gap, so the index there is the real part of a complex one, which we haven't tested and which can change fast with the wavelength. The mean index doesn't rise from 656 nm to 486, where it is 4.58 and 4.22, so it has no Abbe number.", "Sunlight (AM1.5G) offers 52.1 mA/cm² above the band gap of 0.87 eV, of which a film 500 nm thick on a mirror, with no reflection at its front, absorbs 18.3 by direct transitions. With only the radiative loss of a perfect absorber with that gap, a film's efficiency would be 9.4%. With so indirect a gap a real film also absorbs with a phonon's help, as silicon does, and could be far more efficient.", "Spin–orbit coupling, which is left out, narrows the band gap by 0.10 eV, but hardly changes the least direct one.", "The onsets share the error of HSE06's gap. In our tests on 27 semiconductors to which it gave under 1 eV, HSE06 missed the measured gap by 0.2 eV on average.", "The remaining notes are on the crystal's structure and ground state.", "Another structure of this formula, one built by analogy with a form of CuSbSe₂, in space group Pnma, lies 41 meV per atom below the crystal."]}, "run_times": {"this_property": ["HSE06 single point with band energies (4 atoms, 196 k-points, bands at 7 k-points): 20 s on 16 vCPUs (AMD EPYC).", "r²SCAN+rVV10 single point with independent-particle optics (4 atoms, 338 k-points, 169-point k-mesh for the optics, 55 bands, k·p interpolation between the k-points): 29 s on 4 vCPUs (AMD EPYC).", "r²SCAN+rVV10 single point with independent-particle optics (4 atoms, 338 k-points, 1 k-point for the optics, 8 empty bands): 14 s on 4 vCPUs (AMD EPYC).", "Together these used 8.2 vCPU-minutes."]}}